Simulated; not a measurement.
{"formula": "Ag2Au8Al", "space_group": "C2/m", "property": "plasma frequency and Fermi velocity", "method": {"name": "r²SCAN", "program": "The DFT code and BoltzTraP2 26.3.1", "known_error": "In our tests on 28 metals, its plasma frequencies missed the measured ones by 13% in the median and were mostly too high, most of all in the magnets Fe and FeSn, at 1.7 and 2.6 times the measured."}, "notes": ["BoltzTraP2 interpolated the bands from 2570 irreducible k-points. The sums over the Fermi surface are at 300 K, without spin–orbit coupling. The plasma frequency is Drude's, unscreened. All electrons are taken to have one mean free path λ, which isn't calculated. Correlations that make electrons heavier are left out."], "values": {"plasma_frequency_eV": 6.98, "rms_fermi_velocity_1e5_m_per_s": 11.1, "resistivity_times_mean_free_path_1e-16_ohm_m2": 11.7, "lowest_plasma_frequency_eV": 6.38, "highest_plasma_frequency_eV": 7.34, "resistivity_times_mean_free_path_along_best_axis_1e-16_ohm_m2": 10.7, "resistivity_times_mean_free_path_along_worst_axis_1e-16_ohm_m2": 13.7}, "structure": {"cell": {"a": 14.744, "b": 4.138, "c": 6.441, "beta": 105.59}, "sites": [["Ag", "4i", 0.2768, 0, 0.3683], ["Au", "4i", 0.0893, 0, 0.4331], ["Au", "4i", 0.1782, 0, 0.9082], ["Au", "4i", 0.3642, 0, 0.826], ["Au", "4i", 0.4558, 0, 0.2698], ["Al", "2a", 0, 0, 0]], "relaxed_in": "r²SCAN", "starting_structure": "a calculated one from the Alexandria database"}, "ground_state": {"method": "r²SCAN", "program": "dft", "energy_above_hull_meV_per_atom": 22, "magnetic_order": "none"}, "notes_on_the_results": {"notes": ["The plasma frequency is 7.34 eV along b, 7.18 at 9° from [10−1] and 6.38 at 30° from the normal to the ab plane, with a root mean square of 6.98. On their own k-mesh, these sums have 0.26 states per eV and atom at the Fermi level.", "The resistivity times λ is 10.7 × 10⁻¹⁶ Ω m² along b, 11.1 at 10° from [10−1] and 13.7 at 30° from the normal to the ab plane, with a harmonic mean of 11.7."]}, "run_times": {"this_property": ["r²SCAN single point with band energies, 9 runs (11 atoms, 240 k-points): from 8 s (bands at 121 k-points) to 46 s (bands at 896 k-points) on 16 vCPUs, summing to 4.1 min.", "BoltzTraP2, band interpolation and Boltzmann transport, 4 runs (11 atoms, 5 bands): from 10 s (338 irreducible k-points) to 43 s (2,570 irreducible k-points) on 4 vCPUs (AMD EPYC), summing to 77 s.", "Together these used 71 vCPU-minutes."]}}